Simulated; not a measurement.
{"formula": "Pr4MgCo", "space_group": "F-43m", "property": "altermagnetism and spin splitting", "method": {"name": "r²SCAN", "program": "Our DFT code and BoltzTraP2 26.3.1", "known_error": "Its classing of a given order agreed with a second analysis for all 137 antiferromagnets in our tests, and r²SCAN overstated the largest splitting by 40% in the one metal that we set against photoemission (Yang et al., arXiv:2405.12575)."}, "notes": ["The class leaves out the moments of the 4f electrons that are held in the core, and so holds only while those have no order of their own.", "The remaining notes are on the crystal's structure and ground state.", "Pr is calculated as trivalent, with its 4f electrons held in the core, so their moment and levels are left out. Its PAW file is pslibrary's, regenerated with an added f projector that was set by agreement with VASP.", "r²SCAN puts the magnetic metals Cr, Fe and Co too low in energy beside many of their compounds, so one that has been made can seem unstable, most of all where that element is among its competing phases.", "r²SCAN can give a metal moments that are too large, or that the real one lacks, and can choose the wrong order."], "values": {"is_altermagnet_without_4f_moments": true, "largest_spin_moment_within_a_sphere_without_4f_moments_μB": 0.91, "wave_type": "d", "mean_splitting_in_the_top_1_eV_of_filled_states_eV": 0.022, "mean_splitting_in_the_bottom_1_eV_of_empty_states_eV": 0.019, "largest_splitting_in_those_filled_states_eV": 0.158, "largest_spin_polarisation_of_a_current_percent": 11, "is_clearly_below_other_sorts_of_order": false, "best_other_order_less_best_altermagnet_meV_per_magnetic_atom": 0.2}, "structure": {"cell": {"a": 14.115}, "sites": [["Pr", "16e", 0.0949, 0.0949, 0.0949], ["Pr", "24f", 0.3111, 0, 0], ["Pr", "24g", 0.562, 0.25, 0.25], ["Mg", "16e", 0.3279, 0.3279, 0.3279], ["Co", "16e", 0.8903, 0.8903, 0.8903]], "relaxed_in": "r²SCAN", "starting_structure": "a calculated one from the Materials Project"}, "ground_state": {"method": "r²SCAN", "program": "our DFT code", "energy_above_hull_meV_per_atom": 17, "magnetic_order_without_4f_moments": "antiferromagnetic"}, "notes_on_the_results": {"notes": ["In the calculated order, spins are opposed in 2/3 of the Co–Co pairs at 4.38 Å and in 2/3 at 5.60 Å. The real crystal's pattern can be another.", "It is an altermagnet, of d-wave type. No translation or inversion takes one spin's atoms to the other's, but a fourfold rotoinversion does. So the two spins' bands are split, with a sign that changes across two surfaces through Γ. Of the orders that were searched, the best that isn't an altermagnet lies 8.1 meV per Co higher. That compares the best order of each sort on the structure and k-points of the search's rougher runs, and so leaves out what each gains by relaxing. An order that alternates from cell to cell is no altermagnet. For each of the 3 distinct ways to double the cell, the one that is most like this order was also run, with no atom moved from this order's own relaxed structure. The lowest of those, which alternates across the (100) planes, lies within 4 meV per Co of it, which is too close to rank. The energy that is given for the best other order counts the lowest of the doubled cells too.", "The splittings leave out spin–orbit coupling, and are between each band and the same band of the other spin at its k-point. A mean splitting is over a mesh of 251 k-points that is skewed to keep off the planes where symmetry allows no splitting. The largest splitting found in the top 1 eV of the filled states is 0.16 eV, between −0.99 and −0.83 eV from the Fermi level, at a point near k = (0.57, 0.57, 0). Bands are paired in order of energy, which understates a splitting where they cross. By BoltzTraP2, at 300 K and with one relaxation time for both spins, a current is polarised by up to 11%, one way along [0 1 1] and the other way along [0 1 −1]. Here k is in the reciprocal axes of the conventional cell."]}, "run_times": {"this_property": ["Our DFT code, r²SCAN single point with band energies (24 atoms, 5×5×5 k-mesh, bands at 125 k-points, spin-polarised): 4.8 min on 16 vCPUs (AMD EPYC).", "BoltzTraP2, band interpolation and Boltzmann transport for one spin (24 atoms, 19 bands, 64 irreducible k-points): 2 s on 16 vCPUs (AMD EPYC).", "Our DFT code, r²SCAN single point, 4 runs (spin-polarised): from 89 s (24 atoms, 4×4×4 k-mesh) to 4.1 min (48 atoms, 32 k-points) on 16 vCPUs (AMD EPYC), summing to 11 min.", "Together these used 4.3 vCPU-hours."]}}